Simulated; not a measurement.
{"formula": "Y6ZnTe3S2", "space_group": "C2/m", "property": "relaxed structure and formation energy", "method": {"name": "r²SCAN+rVV10", "program": "dft"}, "notes": ["A learned potential took the relaxation's first steps, and DFT finished it. No distortion of lower symmetry was looked for, except any that an order of spins or orbitals brings, so the crystal may be unstable against one.", "The values with spin–orbit coupling rest on a further run, with no atom moved. All the others leave it out.", "The hull is built from a list of measured and predicted phases of these elements, in the same method. Most of those were relaxed by a learned potential and then loosely by DFT, which in a few left the potential's cell as it was.", "In our tests the cohesive energies of 22 transition metals missed by 0.4 eV per atom on average, and a compound carries its elements' errors in proportion.", "The states at the Fermi level are averaged over about 0.1 eV.", "A label such as Y1 counts that element's sites, in the structure's order.", "Our list of phases has no other structure of this formula, so none was compared."], "structure": {"cell": {"a": 7.132, "b": 12.34, "c": 7.376, "beta": 108.71}, "sites": [["Y", "4i", 0.2594, 0, 0.7842], ["Y", "8j", 0.2374, 0.1656, 0.216], ["Zn", "2a", 0, 0, 0], ["Te", "2d", 0, 0.5, 0.5], ["Te", "4h", 0, 0.1681, 0.5], ["S", "4g", 0, 0.3339, 0]], "relaxed_in": "r²SCAN+rVV10", "before_relaxation": {"source": "a calculated one from the Alexandria database", "space_group": "C2/m", "cell": {"a": 7.17, "b": 12.382, "c": 7.425, "beta": 108.63}, "sites": [["Y", "4i", 0.2631, 0, 0.7857], ["Y", "8j", 0.2389, 0.1675, 0.2161], ["Zn", "2a", 0, 0, 0], ["Te", "2d", 0, 0.5, 0.5], ["Te", "4h", 0, 0.1666, 0.5], ["S", "4g", 0, 0.3339, 0]]}}, "values": {"formation_energy_eV_per_atom": -1.634, "energy_above_hull_meV_per_atom": 20, "cohesive_energy_eV_per_atom": 5.09, "band_gap_eV": 0.0, "states_at_fermi_level_per_eV_per_atom": 0.36, "unenhanced_sommerfeld_coefficient_mJ_per_K2_per_mol_of_atoms": 0.85, "density_g_per_cm3": 5.65, "volume_Å3_per_atom": 25.62, "magnetic_order": "none", "formation_energy_with_spin_orbit_eV_per_atom": -1.63, "band_gap_with_spin_orbit_eV": 0.0, "states_at_fermi_level_with_spin_orbit_per_eV_per_atom": 0.36, "dimensions_of_bonding": 3, "is_polar": false, "nearest_neighbours_Å": {"Y–Zn": 2.8, "Y–S": 2.82, "Y–Te": 3.09}, "neighbours": {"Y1": "1 Zn at 2.80 Å, 2 S at 2.82 Å and 3 Te (2 at 3.10 and 1 at 3.11 Å)", "Y2": "1 Zn at 2.80 Å, 2 S at 2.82 and 2.83 Å and 3 Te (2 at 3.09 and 1 at 3.10 Å)", "Zn": "6 Y at 2.80 Å [octahedron, angles 86 to 94°]", "Te1": "6 Y (4 at 3.09 and 2 at 3.11 Å)", "Te2": "6 Y (2 at 3.09 and 4 at 3.10 Å)", "S": "6 Y (4 at 2.82 and 2 at 2.83 Å)"}, "shortest_distances_of_other_pairs_Å": {"Y–Y": 3.83}, "lowest_mixture_of_other_formulas": [{"formula": "Y2TeS", "space_group": "P6_3/mmc", "share_of_atoms": 0.667, "formation_energy_eV_per_atom": -1.982, "structure_is_by_analogy": true}, {"formula": "Y6ZnTe5", "space_group": "C2/m", "share_of_atoms": 0.2, "formation_energy_eV_per_atom": -1.411, "structure_is_from": "Alexandria"}, {"formula": "YZn", "space_group": "Pm-3m", "share_of_atoms": 0.133, "formation_energy_eV_per_atom": -0.383, "structure_is_from": "the Materials Project"}], "energy_above_that_mixture_meV_per_atom": 20}, "notes_on_the_results": {"notes": ["Through its 3 Te and 2 S, each Y shares edges with 8 Y, and corners with 9 Y (Y–S/Te–Y 83 to 180°). That count leaves out Zn.", "The formation energy is relative to hcp Y (ferromagnetic in r²SCAN+rVV10, unlike the real metal; the moments lower that metal by about 40 meV per Y atom), hcp Zn, trigonal Te and orthorhombic S₈.", "No lower state came from starting with parallel spins."], "on_the_method": {"known_error": "On compounds with a large volume per atom in our tests, it missed measured formation enthalpies by 0.06 eV per atom and volumes by 1.7% on average. Its competing phases and elements may have used any of our builds. Put on one zero, their energies agreed within 0.13 meV per atom in nine of ten, but about one magnetic run in fifty ended in another state."}}, "run_times": {"relaxation_and_ground_state": ["The learned potential PET-MAD, first guess at the structure, which DFT may not use (12 atoms): 14 s on 4 vCPUs (AMD EPYC).", "r²SCAN+rVV10 single point, 2 runs (12 atoms): 16 s (96 k-points, light settings) and 24 s (32 k-points, spin-polarised) on 4 vCPUs (AMD EPYC).", "r²SCAN+rVV10 single point, 3 runs (12 atoms): from 8 s (96 k-points, spin-polarised, light settings) to 16 s (288 k-points) on 16 vCPUs (AMD EPYC), summing to 34 s.", "r²SCAN+rVV10 relaxation (12 atoms, 135 k-points, 5 steps): 14 s on 16 vCPUs (AMD EPYC).", "r²SCAN+rVV10 single point with band energies (12 atoms, 160 k-points, bands at 241 k-points): 21 s on 16 vCPUs (AMD EPYC).", "r²SCAN+rVV10 single point with density of states (12 atoms, 63 k-points, 504-point k-mesh for the density of states): 16 s on 16 vCPUs (AMD EPYC).", "r²SCAN+rVV10+SOC single point with density of states (12 atoms, 63 k-points, 504-point k-mesh for the density of states): 45 s on 16 vCPUs (AMD EPYC).", "Together these used 38 vCPU-minutes."]}}